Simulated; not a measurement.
{"formula": "Y2Ge2O7", "space_group": "C2/m", "property": "effective masses", "method": {"name": "r²SCAN without spin–orbit coupling or phonons, as the bare bands' conductivity masses, averaged over each edge's carriers at 300 K", "program": "The DFT code and BoltzTraP2 26.3.1", "known_error": "We have no test on bands as narrow as its holes', whose masses depend strongly on the functional, and whose real carriers often hop as small polarons, while in our tests the electrons' masses of 12 semiconductors were 8% off HSE06's."}, "notes": ["A carrier's mass is the harmonic mean over directions.", "The distance to the next band is the least at one k-point, among the states within 0.1 eV of the edge.", "The remaining notes are on the crystal's structure and ground state.", "The gap in r²SCAN is typically 20 to 30% too narrow, by our tests."], "values": {"electron_mass_mₑ": 0.47, "electron_masses_by_direction_mₑ": {"at 31° from c": 0.41, "along b": 0.5, "at 31° from the normal to the bc plane": 0.51}, "electron_density_of_states_mass_mₑ": 0.46, "effective_density_of_conduction_states_at_300_K_per_cm3": 7.8e+18, "conduction_bottom_at": "Γ", "distance_to_the_next_conduction_band_eV": 1.61, "hole_mass_mₑ": 3.9, "hole_masses_by_direction_mₑ": {"at 22° from a": 1.7, "at 22° from the normal to the ab plane": 8.7, "along b": 11}, "hole_density_of_states_mass_mₑ": 6.4, "effective_density_of_valence_states_at_300_K_per_cm3": 4.1e+20, "valence_top_at": "Γ", "distance_to_the_next_valence_band_eV": 0.03}, "structure": {"cell": {"a": 7.004, "b": 9.136, "c": 4.956, "beta": 102.1}, "sites": [["Y", "4g", 0, 0.3058, 0], ["Ge", "4i", 0.2286, 0, 0.4104], ["O", "2c", 0, 0, 0.5], ["O", "4i", 0.3972, 0, 0.7241], ["O", "8j", 0.2399, 0.1578, 0.2139]], "relaxed_in": "r²SCAN", "starting_structure": "a calculated one from the Alexandria database"}, "ground_state": {"method": "r²SCAN", "program": "dft", "energy_above_hull_meV_per_atom": 23, "magnetic_order": "none"}, "notes_on_the_results": {"notes": ["The remaining notes are on the crystal's structure and ground state.", "The crystal lies 23 meV per atom above another structure of this formula, one from the Materials Project in space group Fd-3m.", "Another structure of this formula, a measured one (COD 2016209) in space group P4_32_12, lies 14 meV per atom below the crystal."]}, "run_times": {"this_property": ["r²SCAN single point with band energies (11 atoms, 60 k-points, bands at 109 k-points): 12 s on 4 vCPUs (AMD EPYC).", "r²SCAN single point with band energies, 4 runs (11 atoms, 60 k-points): from 7 s to 18 s (both of those: bands at 320 k-points) on 16 vCPUs, summing to 43 s.", "BoltzTraP2, band interpolation and Boltzmann transport (11 atoms, 5 bands, 501 irreducible k-points): 8 s on 4 vCPUs (Intel Xeon).", "Together these used 13 vCPU-minutes."]}}